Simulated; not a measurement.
{"formula": "NaH3Se2O6", "space_group": "P2_1/c", "property": "relaxed structure and ground state", "method": {"name": "LAK", "program": "VASP 6.6.1", "in_general": "The crystal is relaxed with density functional theory in VASP, a plane-wave PAW code, using LAK, a meta-GGA functional, with spin. DFT starts from a learned potential's guess (PET-MAD or PET-OMat) where that lies near the starting structure, and from the starting structure too where the guess goes far. A few collinear magnetic orders are tried wherever a moment survives, and the relaxation keeps the starting symmetry unless such an order lowers it. All this is at 0 K, for perfectly ordered crystals, without zero-point energy, spin–orbit coupling, a Hubbard U or long-range dispersion forces. VASP gives the energies, forces and stresses, and our own optimiser moves the atoms and the cell, with the stress corrected for the finite cutoff.", "caveats": ["In the real crystal, each H lies in one of two places at random. Here a third of them lie midway between those places, and the rest in one of them."]}, "structure": {"cell": {"a": 5.789, "b": 4.862, "c": 11.563, "beta": 118.66}, "sites": [["Na", "2a", 0, 0, 0], ["H", "2b", 0.5, 0, 0], ["H", "4e", 0.2761, 0.0491, 0.662], ["Se", "4e", 0.3236, 0.6185, 0.8319], ["O", "4e", 0.1401, 0.7122, 0.1918], ["O", "4e", 0.3282, 0.6723, 0.4528], ["O", "4e", 0.3511, 0.2137, 0.6393]], "relaxed_in": "LAK", "starting_structure": "a calculated one from the Materials Cloud three-dimensional crystals database, as copied in the data set Massive Atomic Diversity", "before_relaxation": {"space_group": "P2_1/c", "cell": {"a": 5.742, "b": 4.739, "c": 11.572, "beta": 118.09}, "sites": [["Na", "2a", 0, 0, 0], ["H", "2b", 0.5, 0, 0], ["H", "4e", 0.2693, 0.029, 0.672], ["Se", "4e", 0.331, 0.6072, 0.8315], ["O", "4e", 0.1386, 0.7033, 0.1956], ["O", "4e", 0.3416, 0.6914, 0.4582], ["O", "4e", 0.3522, 0.2077, 0.6484]]}}, "values": {"volume_Å3_per_atom": 11.9, "density_g_per_cm3": 3.26, "formation_energy_eV_per_atom": -1.106, "band_gap_eV": 4.72, "least_direct_gap_eV": 4.86, "magnetic_order": "none"}, "notes_on_the_results": {"notes": ["Relaxed NaH₃Se₂O₆: space group P2_1/c, 24 atoms in the primitive cell, 11.90 Å³ per atom, 3.26 g/cm³", "Neighbours: Na has 6 O (2 at 2.35, 2 at 2.37 and 2 at 2.41 Å) [NaO₆ octahedron, angles 81 to 99°]. H1 has 2 O at 1.21 Å (180° apart). H2 has 1 O at 1.00 Å, and faces 1 O at 1.62 Å (O–H···O 177°). Se has 3 O (1 at 1.67, 1 at 1.72 and 1 at 1.81 Å) [SeO₃ trigonal pyramid]. O1 has 1 H at 1.62 Å on another atom, 1 Se at 1.67 Å and 1 Na at 2.41 Å. O2 has 1 H at 1.21 Å, 1 Se at 1.72 Å and 1 Na at 2.37 Å. O3 has 1 H at 1.00 Å, 1 Se at 1.81 Å and 1 Na at 2.35 Å.", "Formation energy: −1.106 eV per atom, from bcc Na (space group Im-3m), H₂ molecules, trigonal Se (space group P3_121) and O₂ molecules.", "Magnetism: no moments survive from a start with parallel spins.", "Band gap (LAK): 4.72 eV, indirect, from the zone-boundary point k = (0, 0.5, 0.5) to a point near k = (0.5, 0.19, 0). The least direct gap is 4.86 eV, at a point near k = (0.5, 0.23, 0). Here k is in the reciprocal axes of the conventional cell."]}, "run_times": {"this_calculation": ["The learned potential PET-MAD, first guess at the structure, which DFT may not use (24 atoms): 14 s on 4 vCPUs (AMD EPYC).", "VASP, LAK single point (24 atoms, 18 k-points, spin-polarised, light settings): 4.8 min on 4 vCPUs (AMD EPYC).", "VASP, LAK single point (24 atoms, 72 k-points): 3.1 min on 16 vCPUs (AMD EPYC).", "The learned potential PET-OMat, finite-difference Hessian to precondition DFT's relaxation (24 atoms): 11 s on 4 vCPUs (AMD EPYC).", "VASP, LAK relaxation (24 atoms, 18 k-points, 5 steps): 4.2 min on 16 vCPUs (AMD EPYC).", "VASP, LAK single point with band energies (24 atoms, 36 k-points, bands at 139 k-points): 11 min on 16 vCPUs (AMD EPYC).", "Together these used 5.3 vCPU-hours."]}}